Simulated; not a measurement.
{"formula": "CsLiMg2Cl6", "space_group": "C2/c", "property": "electric field gradients and quadrupole couplings", "method": {"name": "r²SCAN+rVV10", "program": "dft", "known_error": "In our tests on 74 crystals, 83 quadrupole couplings of various elements lay typically 10% from the measured ones, and within 25% four times in five, though small ones can be far off."}, "notes": ["The gradients are for atoms at rest. Vzz is the tensor's principal value of largest size. A coupling is the size of eQVzz/h, for the isotope's tabulated quadrupole moment Q (Stone, IAEA, INDC(NDS)-0833, 2021). A site's number counts its element's sites in the structure's order.", "The remaining notes are on the crystal's structure and ground state.", "The gap of a halide in r²SCAN+rVV10 is typically 25 to 35% too narrow, by our tests."], "caution": "The crystal's structure or ground state is in some doubt; see the notes after the results.", "structure": {"cell": {"a": 11.382, "b": 15.278, "c": 7.567, "beta": 111.92}, "sites": [["Cs", "4e", 0, 0.1052, 0.25], ["Li", "4e", 0, 0.8018, 0.25], ["Mg", "8f", 0.1283, 0.4175, 0.1459], ["Cl", "8f", 0.0837, 0.2751, 0.0342], ["Cl", "8f", 0.1483, 0.0888, 0.7352], ["Cl", "8f", 0.1176, 0.4473, 0.4632]], "relaxed_in": "r²SCAN+rVV10", "starting_structure": "a calculated one from the Alexandria database"}, "values": {"sites": {"Cs": {"Vzz_1e21_V_per_m2": 7.02, "asymmetry": 0.53, "isotope": "133Cs", "quadrupole_coupling_size_MHz": 0.582, "highest_NQR_line_MHz": 0.121}, "Li": {"Vzz_1e21_V_per_m2": 0.035, "asymmetry": 0.03, "isotope": "7Li", "quadrupole_coupling_size_MHz": 0.034, "highest_NQR_line_MHz": 0.017}, "Mg": {"Vzz_1e21_V_per_m2": 1.29, "asymmetry": 0.5, "isotope": "25Mg", "quadrupole_coupling_size_MHz": 6.19, "highest_NQR_line_MHz": 1.78}, "Cl1": {"Vzz_1e21_V_per_m2": 7.07, "asymmetry": 0.65, "Vzz_axis": "towards a neighbouring Mg", "isotope": "35Cl", "quadrupole_coupling_size_MHz": 14.0, "highest_NQR_line_MHz": 7.46}, "Cl2": {"Vzz_1e21_V_per_m2": 5.67, "asymmetry": 0.15, "Vzz_axis": "at 12° to its shortest bond (to Mg)", "isotope": "35Cl", "quadrupole_coupling_size_MHz": 11.2, "highest_NQR_line_MHz": 5.63}, "Cl3": {"Vzz_1e21_V_per_m2": 5.75, "asymmetry": 0.52, "Vzz_axis": "at 23° to its shortest bond (to Mg)", "isotope": "35Cl", "quadrupole_coupling_size_MHz": 11.4, "highest_NQR_line_MHz": 5.93}}}, "ground_state": {"method": "r²SCAN+rVV10", "program": "dft", "energy_above_hull_meV_per_atom": 126, "magnetic_order": "none"}, "notes_on_the_results": {"notes": ["By Löwdin's projections, Cl1's p orbital along the axis of Vzz holds 1.86 electrons, and the two across it 1.94 each on average; Cl2's p orbital along the axis of Vzz holds 1.87 electrons, and the two across it 1.91 each on average; Cl3's p orbital along the axis of Vzz holds 1.88 electrons, and the two across it 1.94 each on average. These counts move charge from anions to cations, so they compare only between sites with like neighbours, and to about 0.03 electron. In our tests an imbalance of under 0.2 electron followed the gradient poorly.", "The remaining notes are on the crystal's structure and ground state.", "The crystal's relaxation moved far from the starting structure."]}, "run_times": {"this_property": ["r²SCAN+rVV10 single point with electric field gradients (20 atoms, 60 k-points): 11 s on 16 vCPUs (Intel Xeon).", "r²SCAN+rVV10 single point (20 atoms, 60 k-points): 15 s on 16 vCPUs (Intel Xeon).", "Together these used 6.9 vCPU-minutes."]}}